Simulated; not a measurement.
{"formula": "CaMn2Si2", "space_group": "I4/mmm", "property": "magnetic moments under pressure", "method": {"name": "r²SCAN, from cells of slightly less and more volume with the shape and atoms relaxed, at 0 K", "program": "dft", "known_error": "In our tests of r²SCAN on three strongly magnetic metals, the net moment's fall with pressure was within 12% of the measured one in two of them, but three times too small in YFe₂, and in 29 crystals whose d ln m/d ln V was 1 or more, another meta-GGA found no magnetic order in half, and typically differed by a factor of two in the rest."}, "notes": ["r²SCAN can give V, Cr or Mn moments that are too large, or that the real metal lacks, and may then make it far too soft. In one test, on ten metals in which a third or more of the atoms were of those elements and had at least 1 μB, three bulk moduli were 24 to 43% below the measured ones, and the rest within 18%.", "The remaining notes are on the crystal's structure and ground state.", "r²SCAN can give a metal moments that are too large, or that the real one lacks, and can choose the wrong order.", "r²SCAN's large moments on Mn made several metals' volumes over 5% too large in our tests."], "values": {"log_moment_slope_with_log_volume": 0.74, "hydrostatic_bulk_modulus_GPa": 70.3}, "structure": {"cell": {"a": 4.104, "c": 10.438}, "sites": [["Ca", "2a", 0, 0, 0], ["Mn", "4d", 0, 0.5, 0.25], ["Si", "4e", 0, 0, 0.384]], "relaxed_in": "r²SCAN", "starting_structure": "a calculated one from the Open Quantum Materials Database"}, "ground_state": {"method": "r²SCAN", "program": "dft", "energy_above_hull_meV_per_atom": 0, "magnetic_order": "antiferromagnetic"}, "notes_on_the_results": {"notes": ["With 2% less and more volume (steps of 0.02 in ln V), and the shape and atoms relaxed, in the same magnetic order, the pressure changes by +1.46 and −1.35 GPa, which is a bulk modulus of 70.3 GPa. Each 1% of volume changes a by 0.38% and c by 0.24%.", "The integral of the spin density's size, which is 1.61 μB per atom, changes by −1.53% when squeezed and by +1.45% when stretched, so d ln m/d ln V is 0.74."]}, "run_times": {"this_property": ["r²SCAN relaxation in a fixed cell, 5 runs (5 atoms, 972 k-points, spin-polarised): from 10 s (1 step) to 16 s (3 steps) on 16 vCPUs (AMD EPYC), summing to 64 s."]}}